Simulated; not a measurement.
{"material": "amorphous Si₈₈Sc₁₂ oxide", "family": "silicate, aluminate and oxynitride glasses", "design": {"Al": 0, "Mg": 0, "Sr": 0, "La": 0, "Y": 0, "Sc": 12, "Ta": 0, "Ti": 0, "nitrogen": 0}, "nominal_atomic_percent": {"Si": 29.93, "Sc": 4.08, "O": 65.99}, "method": "A learned potential (a NEP fitted to r²SCAN) cooled 16 melts of about 400 atoms from 4104 K at 7 K/ps in LAMMPS. Anions were kept from pairing in the melts, and any percentage of N in the name is of the anions. The densities and neighbours are the potential's, at 300 K, over the 16 that stayed amorphous. The mean coordination counts the anions around a cation, which lie within 2.75 Å of Sc and 2.1 Å of Si. The neighbours are counted in the same way. The rest are means over small cells, which the potential quenched faster. r²SCAN in the DFT code relaxed the atoms without spin, in a cell whose volume the potential had set, and HSE06 was run on the result. A gap lies between a cell's highest filled and lowest empty levels at Γ, so tail and defect states count. The formation energy is from the elements' crystals and O₂ and N₂ molecules, with no correction. The quench is many orders of magnitude faster than any real melt's, and the glass has no hydrogen or pores, so a deposited film may be denser or lighter. This composition may crystallise or unmix when it is really melted.", "check_against_measurements": {"summary": "This method's density was compared with 56 measurements on bulk silicate, aluminate and oxynitride glasses, of which 23 were new after the potential's last refit. It was 4% low on average and 11% low at worst, in the only glass with Ta, and a change between two glasses was off by 3.7% (root mean square). Only one glass had Ti, and every one with nitrogen also had Mg, Sr, Sc, Y or La. The number density is the same quantity over the known mean mass, so it has the same errors. No deposited film was compared, and nor was any gap, formation energy or coordination number.", "properties": {"density": {"bar": "met", "least_change_taken_as_resolved": "8%"}, "number density": {"bar": "met", "least_change_taken_as_resolved": "8%"}}}, "density_g_per_cm3": {"mean": 2.301, "standard_error": 0.012}, "atoms_per_nm3": {"mean": 66.647, "standard_error": 0.331}, "mean_coordination": {"mean": 4.125, "standard_error": 0.006}, "formation_energy_ev_per_atom": {"mean": -2.994, "standard_error": 0.008}, "r2scan_gap_ev": {"mean": 4.911, "standard_error": 0.119}, "hse06_gap_ev": {"mean": 6.256, "standard_error": 0.13}, "each_glass_density_g_per_cm3": [2.402, 2.335, 2.278, 2.293, 2.267, 2.383, 2.278, 2.286, 2.257, 2.335, 2.271, 2.27, 2.336, 2.227, 2.299, 2.304], "neighbours": {"Sc": {"O": {"number": 5.046, "distance_angstrom": 2.131}}, "Si": {"O": {"number": 4.0, "distance_angstrom": 1.626}}}, "small_cells": {"asked": 6, "relaxed": 6, "with_hse06": 6, "whose_relaxation_ended_early": 0, "with_crystalline_order": 0}, "run_times": ["a learned potential's quench at 7 K/ps in LAMMPS, 4 melts to a run, 4 runs (400 atoms): 3,556 to 4,234 s each on 4 vCPUs (AMD EPYC).", "a learned potential's quench of 6 small cells in LAMMPS (82 atoms): 193 s on 4 vCPUs (AMD EPYC).", "r²SCAN relaxation, 6 runs (80 to 82 atoms): 35 to 86 s each on 16 vCPUs (Intel Xeon).", "r²SCAN single point, 6 runs (80 to 82 atoms): 8 to 20 s each on 16 vCPUs (Intel Xeon).", "HSE06 single point, 6 runs (80 to 82 atoms): 18 to 36 s each on 16 vCPUs (Intel Xeon)."]}